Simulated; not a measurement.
{"formula": "NiNbO4", "space_group": "I4_1md", "property": "magnetic ordering temperature, exchange couplings and magnons", "method": {"name": "r²SCAN linear response, with a classical Monte Carlo", "program": "The DFT code and UppASD 6.0.2"}, "notes": ["The spins are turned slightly, with all the electrons free to relax, and the energy is mapped on E = −Σ J e·e over pairs of unit vectors, so a positive J favours parallel spins.", "The response leaves out the U with which the crystal was relaxed.", "The Curie–Weiss temperature is much rougher than an ordering temperature, and can have the wrong sign where couplings compete.", "A coupling's neighbours are the number of such pairs that an atom of its first site has, on average.", "With the same couplings, quantum spins S would have mean-field and Curie–Weiss temperatures (S + 1)/S times as large as these classical ones.", "The remaining notes are on the crystal's structure and ground state.", "In our tests on oxides, the gap in r²SCAN with a U missed measured ones by 0.5 eV on average, and was about as often too wide as too narrow.", "r²SCAN+U can choose the wrong magnetic order, or give one to a crystal that really has none."], "caution": "The crystal's structure or ground state is in some doubt; see the notes after the results.", "structure": {"cell": {"a": 6.622, "c": 5.869}, "sites": [["Ni", "4a", 0, 0, 0], ["Nb", "4a", 0, 0, 0.4952], ["O", "8b", 0, 0.1899, 0.2461], ["O", "8b", 0, 0.1967, 0.7572]], "relaxed_in": "r²SCAN+U (U = 2.4 eV on Ni)", "starting_structure": "a calculated one from the Alexandria database"}, "values": {"curie_temperature_K": 237, "mean_field_temperature_K": 382, "curie_weiss_temperature_K": 382, "model_keeps_the_order": true, "magnon_bandwidth_meV": 410, "spin_wave_stiffness_meV_Å2": 382, "exchange_stiffness_pJ_per_m": 2.4, "mean_spins_with_what_they_induce_μB": {"Ni": 1.0}, "chief_couplings": [{"pair": "Ni–Ni", "distance_Å": 3.62, "neighbours": 4, "J_meV": 25.8}, {"pair": "Ni–Ni", "distance_Å": 5.53, "neighbours": 8, "J_meV": -0.7}, {"pair": "Ni–Ni", "distance_Å": 6.62, "neighbours": 2, "J_meV": 2.4}, {"pair": "Ni–Ni", "distance_Å": 6.62, "neighbours": 2, "J_meV": -1.9}]}, "ground_state": {"method": "r²SCAN+U", "program": "dft", "energy_above_hull_meV_per_atom": 110, "magnetic_order": "ferromagnetic"}, "notes_on_the_results": {"notes": ["In this calculation it is an insulator.", "All of one atom's couplings add up to: Ni +98.7 meV. The model fades them out between 7 and 14 Å, and each sum is of the faded ones, though the chief couplings are given whole.", "In the model this order is stable against every small turn, so no spiral, canting or other order lies lower.", "The magnons are from linear spin-wave theory without anisotropy. Their stiffness is the geometric mean of three principal values that run from 210 to 520 meV Å².", "The response is on a k-mesh of 216 points, with a smearing of 0.05 eV.", "For Cr, Mn, Fe and Ni, r²SCAN's couplings are usually too strong (judging by Alaei et al., arXiv:2504.15764). Classical spins order too low, which partly hides that in the temperature.", "The remaining notes are on the crystal's structure and ground state.", "Another structure of this formula, one built by analogy with a form of FeNbO₄, in space group C2/m, lies 5 meV per atom below the crystal."]}, "run_times": {"this_property": ["r²SCAN single point (12 atoms, 5×5×5 k-mesh, spin-polarised, light settings): 17 s on 4 vCPUs (AMD EPYC).", "r²SCAN single point with exchange couplings (12 atoms, 6×6×6 k-mesh, spin-polarised): 3.8 min on 4 vCPUs (Intel Xeon).", "UppASD, classical Heisenberg Monte Carlo temperature scan with the model's ground state and spin waves (2 spins and 176 couplings per cell, supercells of some thousands of spins): 2.4 min on 2 vCPUs (AMD EPYC).", "Together these used 21 vCPU-minutes."]}}